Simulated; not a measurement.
{"formula": "RbNaS", "space_group": "P4/nmm", "property": "orbital make-up of the electronic states", "method": {"name": "r²SCAN+rVV10, with Löwdin's projections of the states", "program": "our DFT code", "known_error": "In our tests on 61 crystals, our DFT code and VASP agreed within 0.05 eV on a centre and 1 point on a share nine times in ten, but another choice of orbitals often changes a share by 10 to 60% of itself, and typically moves a centre by 0.1 eV, or by 0.3 for an early metal's d and 0.7 for a metal's p."}, "notes": ["Our DFT code projects the states on free atoms' orbitals, made orthogonal by Löwdin's method, and our own script averages over energy, so counts and shares are approximate.", "A shell's centre is the mean energy of the middle 80% of its filled states, over all its element's atoms, and its marks are the means around their 10% and 90% points. Its count includes its share of the bonds, so a formally empty shell has one too.", "Energies are from the valence-band top, and states are counted down to −17 eV. A shell may have gaps between its marks, so its centre is a mean and needn't be a level. Weight in a distant band can pull a mark far out, and the centre too.", "The shares of the highest filled and the lowest empty state are means over any states that are degenerate with them. Those within 0.3 eV can differ, since a flatter band nearby can outweigh that state.", "These states are calculated without spin–orbit coupling, which would split Rb 4p.", "The remaining notes are on the crystal's structure and ground state.", "The gap in r²SCAN+rVV10 is typically 20 to 30% too narrow, by our tests."], "caution": "Some of these results are doubtful; see the notes after them.", "structure": {"origin_choice": 2, "cell": {"a": 4.664, "c": 7.508}, "sites": [["Rb", "2c", 0.25, 0.25, 0.3509], ["Na", "2a", 0.75, 0.25, 0], ["S", "2c", 0.25, 0.25, 0.7943]], "relaxed_in": "r²SCAN+rVV10", "starting_structure": "a measured one from the Crystallography Open Database"}, "values": {"filled_shells": {"Rb 4p": {"electrons_per_atom": 6.0, "centre_eV": -10.64, "lower_mark_eV": -11.1, "upper_mark_eV": -10.2}, "S 3p": {"electrons_per_atom": 5.4, "centre_eV": -0.59, "lower_mark_eV": -1.2, "upper_mark_eV": -0.2}}, "shares_within_0.3_eV_of_the_valence_band_top_percent": {"S 3p": 96, "the rest": 4}, "shares_within_0.3_eV_of_the_conduction_band_bottom_percent": {"S 3p": 4, "the rest": 96}, "shares_of_the_highest_filled_state_percent": {"S 3p": 98, "the rest": 2}, "shares_of_the_lowest_empty_state_percent": {"the rest": 100}}, "ground_state": {"method": "r²SCAN+rVV10", "program": "our DFT code", "energy_above_hull_meV_per_atom": 0, "magnetic_order": "none"}, "notes_on_the_results": {"notes": ["The highest energy at which Rb 4p holds most of the states is −10.34 eV, with no empty range between that and the next filled states.", "The rest of the states lies in shells that aren't named, such as most elements' outer s, or in no orbital, as between the atoms. At the conduction-band bottom it is so large that the named shells are a poor description. Most metals' empty p shells aren't projected on, so their neighbours' counts and shares take in part of that weight.", "The remaining notes are on the crystal's structure and ground state.", "Learned potentials relaxed some other structures of this formula and put them higher, and DFT didn't calculate them, so one may still be lower."]}, "run_times": {"this_property": ["Our DFT code, r²SCAN+rVV10 single point with density of states (6 atoms, 144 k-points, 1,152-point k-mesh for the density of states): 8 s on 16 vCPUs (AMD EPYC)."]}}